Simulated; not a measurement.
{"formula": "RbVF3", "space_group": "Pm-3m", "property": "altermagnetism and spin splitting", "method": {"name": "r²SCAN+U (U = 1 eV on V)", "program": "dft", "known_error": "Its classing of a given order agreed with a second analysis for all 137 antiferromagnets in our tests, so it is as sure as the calculated order and structure."}, "notes": ["In the calculated order, spins are opposed in all of the V–V pairs at 4.19 Å and in none at 5.92 Å. The real crystal's pattern can be another.", "The remaining notes are on the crystal's structure and ground state.", "In our tests on five chlorides and bromides, the gap in r²SCAN with a U was up to 1.5 eV too narrow. We have tested no fluoride, whose gap may be several eV too narrow.", "r²SCAN+U can choose the wrong magnetic order, or give one to a crystal that really has none."], "values": {"is_altermagnet": false, "largest_spin_moment_within_a_sphere_μB": 2.28}, "structure": {"cell": {"a": 4.188}, "sites": [["Rb", "1a", 0, 0, 0], ["V", "1b", 0.5, 0.5, 0.5], ["F", "3c", 0, 0.5, 0.5]], "relaxed_in": "r²SCAN+U (U = 1 eV on V)", "starting_structure": "a measured one from the Crystallography Open Database"}, "ground_state": {"method": "r²SCAN+U", "program": "dft", "energy_above_hull_meV_per_atom": 0, "magnetic_order": "antiferromagnetic"}, "notes_on_the_results": {"notes": ["It isn't an altermagnet, since a translation takes one spin's atoms to the other's, which makes the two spins' bands the same at every k-point. None of the orders that were searched is one."]}}